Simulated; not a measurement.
{"formula": "Ba2PdCuP2", "space_group": "P-6m2", "property": "orbital make-up of the electronic states", "method": {"name": "r²SCAN, with Löwdin's projections of the states", "program": "our DFT code", "known_error": "In our tests on 61 crystals, our DFT code and VASP agreed within 0.05 eV on a centre and 1 point on a share nine times in ten, but another choice of orbitals often changes a share by 10 to 60% of itself, and typically moves a centre by 0.1 eV, or by 0.3 for an early metal's d and 0.7 for a metal's p."}, "notes": ["Our DFT code projects the states on free atoms' orbitals, made orthogonal by Löwdin's method, and our own script averages over energy, so counts and shares are approximate.", "A shell's centre is the mean energy of the middle 80% of its filled states, over all its element's atoms, and its marks are the means around their 10% and 90% points. Its count includes its share of the bonds, so a formally empty shell has one too.", "Energies are from the Fermi level, and states are counted down to −12 eV, or −17 for Ba 5p and P 3p. A shell may have gaps between its marks, so its centre is a mean and needn't be a level. Weight in a distant band can pull a mark far out, and the centre too.", "Densities of states are of both spins, and are converged to about 5%, except beside narrow peaks and in dips. Those at the Fermi level are averaged over about 0.1 eV, so beside a steep edge they take in its tail.", "The rest of the states lies in shells that aren't named, such as most elements' outer s, or in no orbital, as between the atoms. Most metals' empty p shells aren't projected on, so their neighbours' counts and shares take in part of that weight.", "The empty d shell of Ba is projected on for the shares, and not for the counts.", "The d shell of Ba is wide enough to take in part of the neighbours' states, so its weight at the Fermi level can be too high.", "These states are calculated without spin–orbit coupling, which would split Ba 5p."], "structure": {"cell": {"a": 4.203, "c": 9.38}, "sites": [["Ba", "2g", 0, 0, 0.2497], ["Pd", "1c", "1/3", "2/3", 0], ["Cu", "1f", "2/3", "1/3", 0.5], ["P", "1d", "1/3", "2/3", 0.5], ["P", "1e", "2/3", "1/3", 0]], "relaxed_in": "r²SCAN", "starting_structure": "a calculated one from the Open Quantum Materials Database"}, "values": {"filled_shells": {"Ba 5p": {"electrons_per_atom": 6.0, "centre_eV": -13.31, "lower_mark_eV": -13.7, "upper_mark_eV": -12.4}, "Pd 4d": {"electrons_per_atom": 9.4, "centre_eV": -3.01, "lower_mark_eV": -4.5, "upper_mark_eV": -1.3}, "Cu 3d": {"electrons_per_atom": 9.8, "centre_eV": -2.75, "lower_mark_eV": -3.5, "upper_mark_eV": -1.6}, "P 3p": {"electrons_per_atom": 4.5, "centre_eV": -2.45, "lower_mark_eV": -4.5, "upper_mark_eV": -0.5}}, "states_at_the_fermi_level_per_eV_per_atom": 0.22, "mean_states_per_eV_per_atom_in_ranges_from_the_fermi_level": {"−1.5 to 0 eV": 0.7, "−0.3 to 0 eV": 0.37, "0 to 0.3 eV": 0.2, "0 to 1.5 eV": 0.32}, "shares_at_the_fermi_level_percent": {"P 3p": 48, "Pd 4d": 17, "Ba 5d": 15, "Cu 3d": 12, "the rest": 9}, "states_at_the_fermi_level_per_eV_per_atom_of_its_element": {"Ba 5d": 0.1, "Pd 4d": 0.23, "Cu 3d": 0.16, "P 3p": 0.32}}, "ground_state": {"method": "r²SCAN", "program": "our DFT code", "energy_above_hull_meV_per_atom": 11, "magnetic_order": "none"}, "notes_on_the_results": {"notes": ["Within 1.5 eV of the Fermi level the density of states, per eV and atom and averaged over about 0.1 eV, is highest (1.18) at −1.20 eV. It stays above half of that from −1.88 to −0.68 eV, which reaches beyond those 1.5 eV. Within 1.5 eV of the Fermi level it is lowest (0.12) at +0.40 eV."]}, "run_times": {"this_property": ["Our DFT code, r²SCAN single point with density of states, 2 runs (6 atoms, 400 k-points, 2,268-point k-mesh for the density of states): 42 to 43 s each on 4 vCPUs (AMD EPYC).", "Of these, the runs added for the analysis of the shells (methods run: r²SCAN) used 2.8 vCPU-minutes.", "Of these, the runs added for the analysis of the Fermi level (methods run: r²SCAN) used 2.9 vCPU-minutes.", "A calculation may also rest on runs that weren't added for it."]}}